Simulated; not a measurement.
{"series": "Loss of an alkene from NiPr2 in Ga(NiPr2)Z2, in the gas", "what_changes": "the ligand Z, which stays", "about": "These values are gathered from the members' own records, and the series may have further members that aren't given here. A pair of members is compared in the methods that have both. The methods disagree on it if two put it in opposite orders, each by more than any stated margin, and it's otherwise too close to tell if one is within that margin. Signs are counted likewise. A percentage is null where the mean size is within the margin. Agreement between methods doesn't show that they're right.", "quantities": [{"quantity": "the reaction's enthalpy at 298 K, in kJ/mol", "methods_and_checks": ["Single points, in Gaussian bases, on PBE0-D3(BJ) structures, with shared vibrational and spin–orbit terms. CCSD(T) is in a triple-zeta basis, with MP2's correction to quadruple zeta. A member may never have been made. The check that follows covers only the members that are marked as within it. On 16 measured enthalpies of reductive elimination (of H2, CH4, SiH4 or a halogen, mostly from groups 13 and 14), ωB97M-V is off by a mean of 11 kJ/mol (3.7%), and passes the marks that were set beforehand."], "members": [{"member": "GaH2(NiPr2) (Z = H)", "ωB97M-V": 63.3, "PBE0-D3(BJ)": 71.3, "r²SCAN-D4": 63.5, "ωB97M(2)": 66.4, "CCSD(T)": 63.7}, {"member": "GaMe2(NiPr2) (Z = Me)", "ωB97M-V": 61.9, "PBE0-D3(BJ)": 69.1, "r²SCAN-D4": 61.0, "ωB97M(2)": 64.2, "CCSD(T)": 61.6}, {"member": "GaCl2(NiPr2) (Z = Cl)", "ωB97M-V": 67.9, "PBE0-D3(BJ)": 76.1, "r²SCAN-D4": 67.8, "ωB97M(2)": 70.9, "CCSD(T)": 67.5}, {"member": "Ga(NiPr2)3 (Z = NiPr2, diisopropylamido)", "ωB97M-V": 46.4, "PBE0-D3(BJ)": 51.8, "r²SCAN-D4": 42.0, "ωB97M(2)": 46.3}], "agreement": {"margin": 4.0, "all methods": {"on_each_member's_sign": {"agree": 4, "disagree": 0}, "on_each_pair's_order": {"agree": 4, "disagree": 0, "too_close_to_tell": 2}}, "PBE0-D3(BJ) against ωB97M-V": {"on_each_member's_sign": {"agree": 4, "disagree": 0}, "on_each_pair's_order": {"agree": 5, "disagree": 0, "too_close_to_tell": 1}, "mean_difference": 7.2, "mean_absolute_difference_as_percent_of_the_mean_size": 12.0, "mean_absolute_difference_in_changes_between_members_as_percent_of_their_mean_size": 14.0}, "r²SCAN-D4 against ωB97M-V": {"on_each_member's_sign": {"agree": 4, "disagree": 0}, "on_each_pair's_order": {"agree": 5, "disagree": 0, "too_close_to_tell": 1}, "mean_difference": -1.3, "mean_absolute_difference_as_percent_of_the_mean_size": 2.3, "mean_absolute_difference_in_changes_between_members_as_percent_of_their_mean_size": 22.2}, "ωB97M(2) against ωB97M-V": {"on_each_member's_sign": {"agree": 4, "disagree": 0}, "on_each_pair's_order": {"agree": 5, "disagree": 0, "too_close_to_tell": 1}, "mean_difference": 2.08, "mean_absolute_difference_as_percent_of_the_mean_size": 3.5, "mean_absolute_difference_in_changes_between_members_as_percent_of_their_mean_size": 15.6}, "CCSD(T) against ωB97M-V": {"on_each_member's_sign": {"agree": 3, "disagree": 0}, "on_each_pair's_order": {"agree": 1, "disagree": 0, "too_close_to_tell": 2}, "mean_difference": -0.1, "mean_absolute_difference_as_percent_of_the_mean_size": 0.6, "mean_absolute_difference_in_changes_between_members_as_percent_of_their_mean_size": 13.3}}}, {"quantity": "the saddle point's enthalpy over the separate reactants at 298 K, in kJ/mol", "methods_and_checks": ["Single points, in Gaussian bases, on PBE0-D3(BJ) structures, with shared vibrational and spin–orbit terms. CCSD(T) is in a triple-zeta basis, with MP2's correction to quadruple zeta. A member may never have been made. The check that follows covers only the members that are marked as within it. A check on 9 measured activation energies (of β-hydride elimination from alkyls of B, Al and Ga, and of the decay of SiH4, Si2H6 and GeH4) missed its marks, as only 5 gave a saddle in PBE0. With ωB97M-V added for such saddles, 9 of the same cases give one, and ωB97M-V is off by a mean of 10 kJ/mol (6.3%), and most on Si2H6, whose saddle lies under its products. Its changes between like molecules are 83% off, and too few are clear for a verdict."], "members": [{"member": "GaH2(NiPr2) (Z = H)", "ωB97M-V": 289.4, "PBE0-D3(BJ)": 280.4, "r²SCAN-D4": 275.9, "ωB97M(2)": 294.1, "CCSD(T)": 293.3}, {"member": "GaMe2(NiPr2) (Z = Me)", "ωB97M-V": 272.7, "PBE0-D3(BJ)": 264.7, "r²SCAN-D4": 260.1, "ωB97M(2)": 277.0, "CCSD(T)": 276.7}, {"member": "GaCl2(NiPr2) (Z = Cl)", "ωB97M-V": 294.5, "PBE0-D3(BJ)": 279.5, "r²SCAN-D4": 267.5, "ωB97M(2)": 296.5, "CCSD(T)": 295.2}, {"member": "Ga(NiPr2)3 (Z = NiPr2, diisopropylamido)", "ωB97M-V": 267.8, "PBE0-D3(BJ)": 259.9, "r²SCAN-D4": 254.2, "ωB97M(2)": 270.1}], "agreement": {"margin": 4.0, "all methods": {"on_each_member's_sign": {"agree": 4, "disagree": 0}, "on_each_pair's_order": {"agree": 5, "disagree": 1}}, "PBE0-D3(BJ) against ωB97M-V": {"on_each_member's_sign": {"agree": 4, "disagree": 0}, "on_each_pair's_order": {"agree": 5, "disagree": 0, "too_close_to_tell": 1}, "mean_difference": -9.98, "mean_absolute_difference_as_percent_of_the_mean_size": 3.5, "mean_absolute_difference_in_changes_between_members_as_percent_of_their_mean_size": 23.0}, "r²SCAN-D4 against ωB97M-V": {"on_each_member's_sign": {"agree": 4, "disagree": 0}, "on_each_pair's_order": {"agree": 5, "disagree": 1}, "mean_difference": -16.7, "mean_absolute_difference_as_percent_of_the_mean_size": 5.9, "mean_absolute_difference_in_changes_between_members_as_percent_of_their_mean_size": 44.7}, "ωB97M(2) against ωB97M-V": {"on_each_member's_sign": {"agree": 4, "disagree": 0}, "on_each_pair's_order": {"agree": 5, "disagree": 0, "too_close_to_tell": 1}, "mean_difference": 3.33, "mean_absolute_difference_as_percent_of_the_mean_size": 1.2, "mean_absolute_difference_in_changes_between_members_as_percent_of_their_mean_size": 10.4}, "CCSD(T) against ωB97M-V": {"on_each_member's_sign": {"agree": 3, "disagree": 0}, "on_each_pair's_order": {"agree": 2, "disagree": 0, "too_close_to_tell": 1}, "mean_difference": 2.87, "mean_absolute_difference_as_percent_of_the_mean_size": 1.0, "mean_absolute_difference_in_changes_between_members_as_percent_of_their_mean_size": 15.1}}}]}